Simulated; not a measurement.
{"formula": "TaS2", "space_group": "R-3m", "property": "orbital make-up of the electronic states", "method": {"name": "r²SCAN+rVV10, with Löwdin's projections of the states", "program": "our DFT code", "known_error": "In our tests on 61 crystals, our DFT code and VASP agreed within 0.05 eV on a centre and 1 point on a share nine times in ten, but another choice of orbitals often changes a share by 10 to 60% of itself, and typically moves a centre by 0.1 eV, or by 0.3 for an early metal's d and 0.7 for a metal's p."}, "notes": ["Our DFT code projects the states on free atoms' orbitals, made orthogonal by Löwdin's method, and our own script averages over energy, so counts and shares are approximate.", "A shell's centre is the mean energy of the middle 80% of its filled states, over all its element's atoms, and its marks are the means around their 10% and 90% points. Its count includes its share of the bonds, so a formally empty shell has one too.", "Energies are from the Fermi level, and states are counted down to −17 eV. A shell may have gaps between its marks, so its centre is a mean and needn't be a level. Weight in a distant band can pull a mark far out, and the centre too.", "Densities of states are of both spins, and are converged to about 5%, except beside narrow peaks and in dips. Those at the Fermi level are averaged over about 0.1 eV, so beside a steep edge they take in its tail.", "The rest of the states lies in shells that aren't named, such as most elements' outer s, or in no orbital, as between the atoms. Most metals' empty p shells aren't projected on, so their neighbours' counts and shares take in part of that weight.", "These states are calculated without spin–orbit coupling, which would split Ta 5d."], "structure": {"cell": {"a": 3.365, "c": 36.175}, "sites": [["Ta", "6c", 0, 0, 0.0824], ["S", "6c", 0, 0, 0.2088], ["S", "6c", 0, 0, 0.3738]], "relaxed_in": "r²SCAN+rVV10", "starting_structure": "a calculated one from the Materials Project"}, "values": {"filled_shells": {"Ta 5d": {"electrons_per_atom": 3.8, "centre_eV": null, "lower_mark_eV": null, "upper_mark_eV": -0.5}, "S 3p": {"electrons_per_atom": 4.4, "centre_eV": -4.13, "lower_mark_eV": -6.2, "upper_mark_eV": -2.1}}, "states_at_the_fermi_level_per_eV_per_atom": 0.48, "mean_states_per_eV_per_atom_in_ranges_from_the_fermi_level": {"−1.5 to 0 eV": 0.24, "−0.3 to 0 eV": 0.4, "0 to 0.3 eV": 0.62, "0 to 1.5 eV": 0.47}, "shares_at_the_fermi_level_percent": {"Ta 5d": 70, "S 3p": 25, "the rest": 5}, "states_at_the_fermi_level_per_eV_per_atom_of_its_element": {"Ta 5d": 1.02, "S 3p": 0.18}}, "ground_state": {"method": "r²SCAN+rVV10", "program": "our DFT code", "energy_above_hull_meV_per_atom": 26, "magnetic_order": "none"}, "notes_on_the_results": {"notes": ["Part of Ta 5d lies far down, among the s bands, which pull its lower mark down to −10.8 eV, and can pull its centre too, which comes out at −4.34 eV, so neither is given as a value.", "Within 1.5 eV of the Fermi level the density of states, per eV and atom and averaged over about 0.1 eV, is highest (0.65) at +0.15 eV. It stays above half of that from −0.42 to +0.47 eV. Within 1.5 eV of the Fermi level it is lowest (0.082) at −1.40 eV.", "The remaining notes are on the crystal's structure and ground state.", "The crystal lies 26 meV per atom above another structure of this formula, a measured one (COD 9007815) in space group P6_3/mmc."]}, "run_times": {"this_property": ["Our DFT code, r²SCAN+rVV10 single point with density of states (6 atoms, 12×12×12 k-mesh, 23×23×23 k-mesh for the density of states): 40 s on 16 vCPUs (Intel Xeon)."]}}